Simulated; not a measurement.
{"film": "amorphous InGaZnO₄ of low density (5.24 g/cm³)", "defect": "one H in an oxygen vacancy", "method": "Plane-wave PAW DFT in VASP 6.6.1, with the potentials In_d, Ga_d_GW, Zn, O and H, at 450 eV, in a periodic amorphous cell of about 72 metal atoms, made self-consistent at the one k-point (¼, ¼, ¼). Each run begins with a rough one in PBEsol, which in a charged cell gives a BRMIX warning, as it starts from neutral atoms. Every run is a single point at a structure that r²SCAN relaxed in our DFT code, in a cell that a learned potential had quenched. A defect's structure is a minimum from a search about one site. It needn't be the lowest there, nor its charge the stable one. The cell has one defect for about 100 O, and a uniform background cancels any charge. Its O are matched to the perfect film's by the least movement, which also names any vacant site, and a distance from the defect is from the nearest of that site and its H. r²SCAN and LAK are meta-GGAs, and HSE06 is a screened hybrid. A shift is a core electron's binding energy, as XPS sees it, less its element's mean in the perfect cell. An initial-state shift has no hole, and is that of the depth of r²SCAN's 1s level, for the metals too. A shift with the hole comes from the cost in total energy of taking an electron from one atom's O 1s, In 3d, Ga 2p or Zn 2p shell and out of the cell, while the valence electrons relax, without spin, and the atoms and the other core electrons are held. That cost less the 1s level's depth is set against its mean over eight O, or two atoms of that metal, drawn at random from the perfect cell, and the difference is added to the initial-state shift. A defect's cell is aligned with the perfect one on the levels of the half of the atoms that lie furthest from the defect. The atoms described are any hydroxyl's O, the nearest metal to any H on metal and, where electrons are trapped, the nearby metal or pair of metals whose spheres gain most s electrons in r²SCAN. Beside an H, those must also match the metals that hold the electrons in our DFT code. If that leaves no O or no metal, the most changed one is added, which is that within 4 Å whose 1s level the defect moves most, up or down. In, Ga and Zn count as bonded to O within 2.65, 2.35 and 2.5 Å, and to H within 2.45, 2.2 and 2.25, and H to O within 1.3.", "film's_making": "The film is modelled by 8 cubic, periodic and stoichiometric cells of 168 atoms, with no surface and no hydrogen of their own. A learned potential cooled each from a melt, at 10 K/ps from 1,900 to 700 K, in a swollen box that it then released, which left it less dense, with wider voids. r²SCAN relaxed the cells to zero pressure, though a cube keeps a shear stress of about 1 GPa, and aged them: it put a vacancy (neutral, and +2) or a proton at each O, or a hydride beside each metal atom, relaxed, undid that and relaxed again, and kept any form that was over 0.04 eV lower with no O–O or metal–metal bond. A wider search can still find lower ones. A sputtered or ALD film isn't made so, and its structure may differ.", "known_errors": "An initial-state shift can have the wrong sign beside a defect: in our first 450 or so defects, r²SCAN's hole added 0.4 to 1.0 eV at a hydroxyl, and took 0.3 to 1.0 eV from a metal with trapped electrons, 0.2 ± 0.1 from a hydride's metal and 0.1 ± 0.2 from an O beside a vacancy. Beside a charged defect that was alone, with no free carriers, the shifts would be roughly 0.2 eV higher for each positive charge and lower for each negative one, which can be 100% of them, and that isn't added. The few drawn atoms leave the zero of the shifts with a hole unsure by about 0.04 eV, or 8% of a shift of 0.5 eV. In five defects' cells, a cutoff of 600 eV or four k-points moved r²SCAN's shifts by at most 0.01 eV, or 2% of their mean size. Between gases, such shifts were within about 5% of those of PySCF with all electrons, though each metal had only two or three gases. No larger cell was tried, and no second code has repeated a film.", "lab_check": "Against hydroxyls' measured O 1s shifts in eight crystalline hydroxides and oxyhydroxides, r²SCAN's were 14% (0.16 eV) off on average, mostly too small, which passes our bar of 25%. LAK's and HSE06's were 12% off. In amorphous InGaZnO₄, ZnGa₂O₄ and ZnAl₂O₄, seven separations of O 1s from a metal's line, less the same in that metal's own oxide, were 92% (0.23 eV) off in r²SCAN, which misses that bar, though the sources themselves scatter by 0.1 to 0.3 eV. The shifts of metal–metal bonds in GaSe and InSe had the right sign and were 33% too small, but are too few for a test. No shift at a vacancy or a hydride was checked.", "series": "XPS shifts: single H atoms in oxygen vacancies in amorphous InGaZnO₄ of low density (5.24 g/cm³)", "cell": {"name": "cell 5, site 98", "atoms_with_no_defect": "In24 Ga24 Zn24 O96", "side_Å": 13.19, "film's_density_g/cm³": 5.24}, "charge": "+1", "hydrogen_is": "H on metal", "metals_about_the_vacant_site_in_the_perfect_film": "InGaZn", "atoms_within_4_Å_of_the_defect_or_described_below,_by_their_numbers_in_this_cell,_xyz_in_Å": "the vacant site: -0.26 0.03 -0.09; H 167: 0.00 0.00 0.00; Zn 48: -0.46 0.36 1.69; In 0: 0.78 0.58 -1.68; O 88: 0.22 2.53 -1.00; O 145: -1.25 -0.35 -2.63; O 121: -2.06 -2.00 -0.67; Ga 32: -2.68 -0.46 -1.44; O 141: 0.81 -2.72 0.36; O 128: -2.80 1.28 -0.79; O 98: -0.58 -1.49 2.47; O 134: 0.83 1.61 2.33; Zn 57: -2.02 -1.94 1.28; O 97: -2.09 1.32 2.15; O 154: 1.35 -1.82 -2.24; Zn 71: 0.84 2.94 0.93; O 158: 2.80 1.03 -1.42; In 20: -0.62 -2.53 -2.18; Ga 30: 1.08 -2.34 2.11; Ga 24: 2.20 -2.52 -0.73; In 21: -1.89 3.13 -0.57; O 126: 2.55 -1.31 2.61; O 164: -3.71 -0.92 1.59; O 166: 3.65 -1.53 -0.15; Zn 61: 1.96 0.46 3.43", "about_this_form": ["This form is a minimum in r²SCAN, but not in HSE06. Relaxing it in HSE06 in our DFT code led to another structure, with a move of 0.7 Å and a formation energy about 0.1 eV lower. All values here, HSE06's included, are at r²SCAN's structure."], "atoms": [{"line": "O 1s of atom 145", "is": "the most changed O within 4 Å", "neighbours_(and_how_many_O_each_metal_has)": "Ga at 1.86 Å (4 O), In at 2.20 Å (5 O), In at 2.32 Å (5 O), In at 2.43 Å (5 O)", "from_the_defect_Å": 2.75, "in_the_perfect_film": "Ga at 1.86 Å (4 O), In at 2.19 Å (5 O), In at 2.33 Å (5 O), In at 2.36 Å (5 O)", "moved_from_there_Å": 0.25, "initial-state_shift_in_r²SCAN_eV": 0.33, "of_which_the_change_from_the_perfect_film_eV": 0.32, "shift_with_the_hole_eV": {"r²SCAN": 0.12, "LAK": 0.15, "HSE06": 0.19}}, {"line": "Zn 2p of atom 48", "is": "the nearest metal to an H on metal", "neighbours": "O at 1.92, 1.95 and 2.01 Å; H at 1.79 Å; nearest metal Zn at 2.80 Å", "from_the_defect_Å": 1.79, "in_the_perfect_film": "O at 1.93, 1.95, 1.95 and 2.01 Å; nearest metal Zn at 2.85 Å", "moved_from_there_Å": 0.13, "initial-state_shift_in_r²SCAN_eV": 0.46, "of_which_the_change_from_the_perfect_film_eV": 0.77, "shift_with_the_hole_eV": {"r²SCAN": 0.0, "LAK": -0.02, "HSE06": -0.01}}], "other_atoms_within_4_Å": {"columns": "the atom (and its neighbours), its distance from the defect in Å, its initial-state shift in r²SCAN, and the change in that from the perfect film, in eV", "rows": ["In 0 (5 O and 1 H, was 5 O) 1.94 0.27 0.41", "O 88 (In2Zn2) 2.70 -0.03 0.17", "O 121 (In2GaZn) 2.78 0.29 0.19", "Ga 32 (4 O) 2.82 0.67 0.57", "O 141 (Ga2) 2.86 -0.63 0.10", "O 128 (InGa2) 2.91 0.48 -0.19", "O 98 (GaZn3) 2.94 0.47 0.07", "O 134 (Zn3) 2.96 -0.45 -0.02", "Zn 57 (4 O) 2.98 0.25 -0.01", "O 97 (InGaZn) 3.17 -0.28 0.14", "O 154 (In3Ga, was In2Ga) 3.19 0.84 0.17", "Zn 71 (4 O) 3.20 -0.14 0.02", "O 158 (InGaZn) 3.31 -0.78 -0.08", "In 20 (5 O) 3.33 0.26 0.06", "Ga 30 (4 O) 3.33 -0.27 0.02", "Ga 24 (4 O) 3.43 -0.06 0.11", "In 21 (5 O) 3.53 -0.07 -0.04", "O 126 (InGaZn) 3.88 -0.19 -0.05", "O 164 (InGaZn) 3.96 -0.11 0.00", "O 166 (InGa2) 3.96 0.42 -0.01", "Zn 61 (4 O) 3.98 -0.37 -0.07"]}, "initial-state_shifts_in_r²SCAN_of_the_cell's_95_O": {"mean_change_from_the_perfect_film_of_the_13_within_4_Å_eV": 0.06, "greatest_eV": {"here": 1.07, "at_the_same_sites_in_the_perfect_film": 1.01}, "number_over_+0.8_eV": {"here": 3, "at_the_same_sites_in_the_perfect_film": 1}}, "rough_addition_to_the_shifts_beside_the_defect_if_it_were_alone,_with_no_background_or_free_carriers,_as_a_point_charge_in_the_film's_calculated_static_permittivity_eV": 0.25, "mean_seconds_for_one_hole_on_16_vCPUs,_with_the_last_two_starting_from_r²SCAN's_orbitals": {"the start in PBEsol": 337, "r²SCAN": 508, "LAK": 690, "HSE06": 3860}, "run_times": ["r²SCAN ground state, with core levels and field gradients, in VASP, 2 runs (168 atoms): 588 to 764 s each on 16 vCPUs (Intel Xeon).", "single points with a core hole in r²SCAN, then LAK, then HSE06, in VASP, 2 runs (168 atoms): 4,854 to 5,937 s each on 16 vCPUs (AMD EPYC).", "LAK ground state, with core levels and field gradients, in VASP (168 atoms): 884 s on 16 vCPUs (AMD EPYC).", "HSE06 ground state, with core levels and field gradients, in VASP (168 atoms): 3,516 s on 16 vCPUs (AMD EPYC)."]}